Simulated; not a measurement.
{"formula": "Ti3Ag2In3", "space_group": "Immm", "property": "electric field gradients and quadrupole couplings", "method": {"name": "r²SCAN", "program": "dft", "known_error": "In our tests on 74 crystals, none a known magnet or with a U, 83 quadrupole couplings lay typically 10% from the measured ones, but small ones can be far off, and in four salts with nearly degenerate d orbitals Fe's Mössbauer splittings were mostly 1.6 to 3 times too large."}, "notes": ["The gradients are for atoms at rest. Vzz is the tensor's principal value of largest size. A coupling is the size of eQVzz/h, for the isotope's tabulated quadrupole moment Q (Stone, IAEA, INDC(NDS)-0833, 2021). A site's number counts its element's sites in the structure's order.", "Spin–orbit coupling is left out, which can move the gradients at and beside In. In our tests it moved some heavy elements' by next to nothing, and Bi's in Bi₂Se₃ by over half.", "The gradients are those of the magnetic state, whose order, uneven filling of the orbitals or slight distortion can give a site a gradient or an asymmetry that the structure's symmetry forbids. Where it makes a site's atoms differ, the largest is given. An NQR line leaves out the hyperfine field of that order, which would split it.", "The remaining notes are on the crystal's structure and ground state.", "r²SCAN can give a metal moments that are too large, or that the real one lacks, and can choose the wrong order."], "caution": "Some of these results are doubtful; see the notes after them.", "structure": {"cell": {"a": 4.254, "b": 4.354, "c": 16.097}, "sites": [["Ti", "2a", 0, 0, 0], ["Ti", "4j", 0.5, 0, 0.1246], ["Ag", "4i", 0, 0, 0.2481], ["In", "2c", 0.5, 0.5, 0], ["In", "4j", 0.5, 0, 0.3678]], "relaxed_in": "r²SCAN", "starting_structure": "a calculated one from the Alexandria database"}, "values": {"sites": {"Ti1": {"Vzz_1e21_V_per_m2": 4.02, "asymmetry": 0.15, "isotope": "49Ti", "quadrupole_coupling_size_MHz": 24.0, "highest_NQR_line_MHz": 5.13}, "Ti2": {"Vzz_1e21_V_per_m2": -1.82, "asymmetry": 0.28, "isotope": "49Ti", "quadrupole_coupling_size_MHz": 10.9, "highest_NQR_line_MHz": 2.31}, "Ag": {"Vzz_1e21_V_per_m2": 0.67, "asymmetry": 0.29}, "In1": {"Vzz_1e21_V_per_m2": -16.5, "asymmetry": 0.09, "Vzz_axis": "along b", "isotope": "115In", "quadrupole_coupling_size_MHz": 309, "highest_NQR_line_MHz": 51.4}, "In2": {"Vzz_1e21_V_per_m2": -10.0, "asymmetry": 0.8, "Vzz_axis": "along b", "isotope": "115In", "quadrupole_coupling_size_MHz": 187, "highest_NQR_line_MHz": 29.6}}}, "ground_state": {"method": "r²SCAN", "program": "dft", "energy_above_hull_meV_per_atom": 46, "magnetic_order": "antiferromagnetic"}, "notes_on_the_results": {"notes": ["By Löwdin's projections, In1's p orbital along the axis of Vzz holds 1.03 electrons, and the two across it 0.74 each on average; In2's p orbital along the axis of Vzz holds 1.05 electrons, and the two across it 0.88 each on average. These counts move charge from anions to cations, so they compare only between sites with like neighbours, and to about 0.03 electron. In our tests such counts followed large changes of a gradient, but not always those of about 10%.", "At Ti1, Ti2 and Ag, a coarser mesh of k-points may change the gradient by up to a quarter, or by 0.04 × 10²¹ V/m² where it is small."]}, "run_times": {"this_property": ["r²SCAN single point with electric field gradients, 2 runs (16 atoms, spin-polarised): 91 s (288 k-points) and 3.2 min (672 k-points) on 16 vCPUs (AMD EPYC).", "r²SCAN single point (16 atoms, 288 k-points, spin-polarised): 2.2 min on 16 vCPUs (AMD EPYC).", "Together these used 1.8 vCPU-hours."]}}